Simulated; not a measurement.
{"formula": "Cu2GeTe2S", "space_group": "Imm2", "property": "plasma frequency and Fermi velocity", "method": {"name": "r²SCAN", "program": "The DFT code and BoltzTraP2 26.3.1", "known_error": "In our tests on 28 metals, its plasma frequencies missed the measured ones by 13% in the median and were mostly too high, most of all in the magnets Fe and FeSn, at 1.7 and 2.6 times the measured."}, "notes": ["BoltzTraP2 interpolated the bands from 5117 irreducible k-points. The sums over the Fermi surface are at 300 K, without spin–orbit coupling. The plasma frequency is Drude's, unscreened. All electrons are taken to have one mean free path λ, which isn't calculated. Correlations that make electrons heavier are left out.", "The remaining notes are on the crystal's structure and ground state.", "r²SCAN puts Cu's and Ag's filled d levels too high, so such a compound's gap is typically 0.6 to 1.1 eV too narrow, and can close."], "structure": {"cell": {"a": 4.16, "b": 12.259, "c": 5.592}, "sites": [["Cu", "4d", 0, 0.3495, 0], ["Ge", "2a", 0, 0, 0.0404], ["Te", "4d", 0, 0.1705, 0.7596], ["S", "2b", 0, 0.5, 0.7664]], "relaxed_in": "r²SCAN", "starting_structure": "a calculated one from the Open Quantum Materials Database"}, "values": {"plasma_frequency_eV": 1.97, "rms_fermi_velocity_1e5_m_per_s": 4.1, "resistivity_times_mean_free_path_1e-16_ohm_m2": 55.4, "lowest_plasma_frequency_eV": 1.39, "highest_plasma_frequency_eV": 2.66, "resistivity_times_mean_free_path_along_best_axis_1e-16_ohm_m2": 34.6, "resistivity_times_mean_free_path_along_worst_axis_1e-16_ohm_m2": 93.5}, "ground_state": {"method": "r²SCAN", "program": "dft", "energy_above_hull_meV_per_atom": 57, "magnetic_order": "none"}, "notes_on_the_results": {"notes": ["The plasma frequency is 2.66 eV along a, 1.62 along b and 1.39 along c, with a root mean square of 1.97.", "The resistivity times λ is 34.6 × 10⁻¹⁶ Ω m² along a, 68.6 along b and 93.5 along c, with a harmonic mean of 55.4."]}, "run_times": {"this_property": ["r²SCAN single point with band energies (6 atoms, 320 k-points, bands at 98 k-points): 25 s on 4 vCPUs (AMD EPYC).", "r²SCAN single point with band energies, 10 runs (6 atoms, 320 k-points): from 13 s (bands at 320 k-points) to 40 s (bands at 1,706 k-points) on 16 vCPUs (AMD EPYC), summing to 4.1 min.", "BoltzTraP2, band interpolation and Boltzmann transport, 4 runs (6 atoms, 3 bands): from 4 s (98 irreducible k-points) to 17 s (1,734 irreducible k-points) on 4 vCPUs (AMD EPYC), summing to 30 s.", "BoltzTraP2, band interpolation and Boltzmann transport (6 atoms, 3 bands, 5,117 irreducible k-points): 78 s on 32 vCPUs (Intel Xeon).", "Together these used 1.8 vCPU-hours."]}}